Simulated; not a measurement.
{"formula": "ZrRh3", "space_group": "Pm-3m", "property": "the elastic constants, and the bulk, shear and Young's moduli", "method": {"name": "small strains, starting from the crystal as relaxed in BEEF-vdW", "program": "VASP 6.6.1", "run_in": "BEEF-vdW", "as_run": ["VASP strained the relaxed crystal, in BEEF-vdW."], "in_general": "The cell is strained slightly along each independent direction, its atoms are relaxed, and the elastic constants are read from the stresses, in the ground state's own method and magnetic order. The moduli are Hill's means for a dense polycrystal at 0 K. They say how a perfect crystal gives at first, and nothing of when it yields or breaks. Our DFT code, VASP or ABINIT gives the forces and stresses, and our own scripts fit the constants to them. Outside our DFT code they also relax the atoms, and they correct VASP's stress for its cutoff."}, "notes": ["VASP strained the relaxed crystal, in BEEF-vdW."], "structure": {"cell": {"a": 3.975}, "sites": [["Zr", "1a", 0, 0, 0], ["Rh", "3c", 0, 0.5, 0.5]], "relaxed_in": "BEEF-vdW", "starting_structure": "a measured one from the Crystallography Open Database"}, "values": {"bulk_modulus_in_GPa": 200, "shear_modulus_in_GPa": 107, "Young's_modulus_in_GPa": 272}, "notes_on_the_results": {"notes": ["Elastic constants in GPa (atoms relaxed under strains of about 2%): C₁₁ = 300, C₁₂ = 151, C₄₄ = 136.", "A polycrystal, by Hill's mean: bulk modulus 200 GPa, shear modulus 107 GPa, Young's modulus 272 GPa, Poisson's ratio 0.27."]}, "run_times": {"this_calculation": ["The learned potential PET-OMat, finite-difference Hessian to precondition DFT's relaxation, 2 runs (4 atoms): 1 s each on 4 vCPUs (Intel Xeon).", "VASP, BEEF-vdW relaxation in a fixed cell for the elastic constants, 2 runs (4 atoms, 19×19×19 k-mesh, 1 step): 5.1 to 6.5 min each on 16 vCPUs (Intel Xeon).", "Together these used 3.1 vCPU-hours."]}}